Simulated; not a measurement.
{"formula": "In3Sn", "space_group": "C2/m", "property": "Mössbauer parameters", "of": {"nucleus": "119Sn"}, "method": {"name": "r²SCAN", "program": "dft", "known_error": "In our tests its isomer shifts missed 27 measured ones by 0.12 mm/s on average, and its splittings were typically a quarter off, and too large for tin(II)."}, "notes": ["The parameters are for atoms at rest. Velocities are for the γ ray of 23.87 keV. The splitting has the sign of eQVzz, for the excited level's tabulated quadrupole moment Q of −132 mb (Stone, IAEA, INDC(NDS)-0833, 2021).", "The isomer shift is against CaSnO₃ or SnO₂, from the density at the nucleus by a straight line that is fitted to the measured shifts of 27 sites. How well it ranks similar crystals hasn't been tested.", "Spin–orbit coupling is left out, which can move the gradients at and beside In and Sn. In our tests it moved some heavy elements' by next to nothing, and Bi's in Bi₂Se₃ by over half.", "The remaining notes are on the crystal's structure and ground state.", "r²SCAN puts grey tin, the reference for Sn, about 0.1 eV per atom too far below white tin, the metal (against the real difference in Mehl et al., arXiv:2010.07168). So a metal's formation energy can be about 0.1 eV too high for each Sn atom, as our fit to measured intermetallics also finds, with a wide scatter. That changes its energy above the hull only where elemental Sn is a competing phase."], "values": {"sites": {"Sn": {"isomer_shift_mm_per_s": 2.87, "quadrupole_splitting_mm_per_s": -0.25, "Vzz_1e21_V_per_m2": 3.05, "asymmetry": 0.22, "Vzz_axis": "at 87° to its shortest bond (to In)"}}}, "structure": {"cell": {"a": 10.886, "b": 3.255, "c": 6.031, "beta": 95.2}, "sites": [["In", "2a", 0, 0, 0], ["In", "4i", 0.2491, 0, 0.7521], ["Sn", "2d", 0, 0.5, 0.5]], "relaxed_in": "r²SCAN", "starting_structure": "a calculated one from the Alexandria database"}, "ground_state": {"method": "r²SCAN", "program": "dft", "energy_above_hull_meV_per_atom": 58, "magnetic_order": "none"}, "notes_on_the_results": {"notes": ["By Löwdin's projections, Sn's valence shell holds 1.60 s and 2.27 p electrons, of which the p orbital along the axis of Vzz holds 0.73 electrons, and the two across it 0.77 each on average. These counts move charge from anions to cations, so they compare only between sites with like neighbours, and to about 0.03 electron. In our tests an imbalance of under 0.2 electron followed the gradient poorly. In a few test crystals an s electron was worth about +3.6 mm/s of shift, and a p electron −0.4."]}, "run_times": {"this_property": ["r²SCAN single point with electric field gradients, 2 runs (4 atoms): 15 s (3,960 k-points) and 36 s (9,984 k-points) on 16 vCPUs (AMD EPYC).", "r²SCAN single point (4 atoms, 2,000 k-points): 12 s on 16 vCPUs (AMD EPYC).", "Together these used 17 vCPU-minutes."]}}